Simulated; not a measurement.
{"formula": "La4TaN5", "space_group": "I4", "property": "Bader charges", "method": {"name": "r²SCAN, with Bader's analysis of the density", "program": "our DFT code", "known_error": "In our tests on over 100 crystals, our DFT code's and VASP's mean charges of an element differed by 0.01 e in the median, and by about 0.3 e at most, in perchlorates, where our DFT code's match a calculation with all the electrons."}, "notes": ["Sites are numbered by element in the order of the structure's list, and are given only where an element's atoms differ by 0.05 e or more.", "A Bader charge is not an oxidation state: in a salt it's usually smaller, and in an alloy it also counts how the atoms share the space.", "Our own script averages the atoms' charges, and gives any maximum of the density on a bond between two like atoms of a non-metal or metalloid to those atoms.", "Electrons between the atoms, as in an electride, count as an atom's unless the density has a maximum there.", "The values leave out spin–orbit coupling."], "values": {"mean_charges_e": {"La": 1.62, "Ta": 2.36, "N": -1.77}, "charges_of_unlike_sites_e": {"N1": -1.67, "N2": -1.79}, "mean_basin_volumes_Å3": {"La": 20.4, "Ta": 11.9, "N": 15.0}}, "structure": {"cell": {"a": 7.954, "c": 5.322}, "sites": [["La", "8c", 0.1083, 0.3046, 0], ["Ta", "2a", 0, 0, 0.4426], ["N", "2a", 0, 0, 0.0848], ["N", "8c", 0.0872, 0.2548, 0.4964]], "relaxed_in": "r²SCAN", "starting_structure": "a calculated one from the Alexandria database"}, "ground_state": {"method": "r²SCAN", "program": "our DFT code", "energy_above_hull_meV_per_atom": 29, "magnetic_order": "none"}, "run_times": {"this_property": ["Our DFT code, r²SCAN single point with Bader charges (10 atoms, 640 k-points): 35 s on 4 vCPUs (AMD EPYC)."]}}